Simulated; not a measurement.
{"formula": "C10H15NO", "space_group": "P2_1", "property": "relaxed structure and formation energy", "method": {"name": "r²SCAN+rVV10", "program": "dft", "known_error": "On molecular and organic crystals with hydrogen in our tests, none with a Hubbard U, it put 14 formation energies 0.1 eV per atom below their measured enthalpies, and made volumes 5% too small, on average. Its competing phases and elements may have used any of our builds. Put on one zero, their energies agreed within 0.13 meV per atom in nine of ten, but about one magnetic run in fifty ended in another state."}, "notes": ["The hull is built from a list of measured and predicted phases of these elements, in the same method. Most of those were relaxed by a learned potential and then loosely by DFT, which in a few left the potential's cell as it was.", "The formation energy leaves out zero-point energy, which matters with so much hydrogen.", "The cohesive energy is relative to free atoms, and not to free molecules.", "An organic compound can lie far above the hull and still keep, since its bonds change only over high barriers.", "The groups are judged by their atoms' distances, and leave out bonds to metals.", "A label such as C1 counts that element's sites, in the structure's order.", "The formation energy is relative to graphite, H₂ molecules, O₂ molecules and N₂ molecules.", "Our list of phases has no other structure of this formula, so none was compared.", "In a crystal of molecules, the gap in r²SCAN+rVV10 was typically 35 to 45% narrower than by G₀W₀ in our tests."], "caution": "Some of these results are doubtful; see the notes after them.", "values": {"formation_energy_eV_per_atom": -0.082, "energy_above_hull_meV_per_atom": 213, "cohesive_energy_eV_per_atom": 4.52, "band_gap_eV": 4.78, "gap_is_direct": false, "least_direct_gap_eV": 4.82, "density_g_per_cm3": 1.28, "volume_Å3_per_atom": 7.97, "magnetic_order": "none", "covalent_groups_of_non_metals_per_formula_unit": {"C10H15NO": 1}, "dimensions_of_bonding": 0, "is_polar": true, "nearest_neighbours_Å": {"H–O": 1.0, "C–H": 1.08, "C–C": 1.21, "C–N": 1.47}, "neighbours": {"C1 and C5": "2 H at 1.09 Å (107° apart) and 2 C at 1.53 to 1.55 Å (C–C–C 108 to 109°)", "C2 and C4": "1 H at 1.09 to 1.10 Å and 3 C at 1.45 to 1.57 Å", "C3 and C9": "2 H at 1.09 Å (107 to 108° apart), 1 N at 1.47 Å and 1 C at 1.54 to 1.57 Å (N–C–C 111°)", "C6": "2 C at 1.21 and 1.45 Å (180° apart)", "C7": "1 H at 1.08 Å and 1 C at 1.21 Å", "C8": "2 H at 1.09 and 1.10 Å (107° apart), 1 O at 1.41 Å and 1 C at 1.51 Å (O–C–C 113°)", "C10": "1 H at 1.09 Å, 1 N at 1.48 Å and 2 C at 1.51 and 1.55 Å", "H1, H2, H3, H4, H5, H6, H7, H8, H9, H10, H11, H12, H13 and H14": "1 C at 1.08 to 1.10 Å", "H15": "1 O at 1.00 Å, facing 1 N at 1.75 Å (O–H···N 163°)", "O": "1 H at 1.00 Å and 1 C at 1.41 Å", "N": "3 C (2 at 1.47 and 1 at 1.48 Å)"}, "lowest_mixture_of_other_formulas": [{"formula": "CH4", "space_group": "I-43m", "share_of_atoms": 0.463, "formation_energy_eV_per_atom": -0.258, "structure_is_from": "the Materials Project"}, {"formula": "C", "share_of_atoms": 0.278}, {"formula": "NH3·H2O", "space_group": "Pbca", "share_of_atoms": 0.259, "formation_energy_eV_per_atom": -0.675}], "energy_above_that_mixture_meV_per_atom": 213}, "structure": {"cell": {"a": 6.5, "b": 7.009, "c": 9.467, "beta": 94.16}, "sites": [["C", "2a", 0.0502, 0, 0.3054], ["C", "2a", 0.0429, 0.4179, 0.8346], ["C", "2a", 0.1249, 0.5965, 0.6189], ["C", "2a", 0.1584, 0.5808, 0.9168], ["C", "2a", 0.1974, 0.261, 0.8056], ["C", "2a", 0.2235, 0.5277, 0.0612], ["C", "2a", 0.2782, 0.4824, 0.1812], ["C", "2a", 0.3345, 0.236, 0.5669], ["C", "2a", 0.3446, 0.6389, 0.8297], ["C", "2a", 0.3567, 0.3416, 0.7067], ["H", "2a", 0.0797, 0.8631, 0.1041], ["H", "2a", 0.0517, 0.7018, 0.9193], ["H", "2a", 0.1234, 0.8857, 0.3697], ["H", "2a", 0.1113, 0.7522, 0.6211], ["H", "2a", 0.1714, 0.1027, 0.2855], ["H", "2a", 0.1241, 0.5551, 0.5076], ["H", "2a", 0.1148, 0.1397, 0.7556], ["H", "2a", 0.1739, 0.248, 0.5234], ["H", "2a", 0.274, 0.2093, 0.905], ["H", "2a", 0.3309, 0.4395, 0.2867], ["H", "2a", 0.35, 0.7938, 0.8178], ["H", "2a", 0.3632, 0.0845, 0.5886], ["H", "2a", 0.4902, 0.5936, 0.8845], ["H", "2a", 0.5141, 0.3218, 0.7534], ["H", "2a", 0.4761, 0.6941, 0.5844], ["O", "2a", 0.4701, 0.3047, 0.4684], ["N", "2a", 0.3288, 0.5506, 0.689]], "relaxed_in": "r²SCAN+rVV10", "before_relaxation": {"source": "a measured one from the Crystallography Open Database", "space_group": "P2_1", "cell": {"a": 7.017, "b": 6.989, "c": 9.648, "beta": 93.26}, "sites": [["C", "2a", 0.0291, 0, 0.3013], ["C", "2a", 0.0611, 0.4193, 0.8351], ["C", "2a", 0.1328, 0.5926, 0.6188], ["C", "2a", 0.1691, 0.5817, 0.9111], ["C", "2a", 0.2013, 0.2604, 0.8019], ["C", "2a", 0.2338, 0.5293, 0.0545], ["C", "2a", 0.2812, 0.488, 0.1692], ["C", "2a", 0.3335, 0.2298, 0.5669], ["C", "2a", 0.3401, 0.6391, 0.8214], ["C", "2a", 0.3495, 0.3407, 0.7021], ["H", "2a", 0.0383, 0.869, 0.1075], ["H", "2a", 0.0831, 0.6918, 0.9153], ["H", "2a", 0.0896, 0.8983, 0.3562], ["H", "2a", 0.1152, 0.7303, 0.6167], ["H", "2a", 0.125, 0.0948, 0.2822], ["H", "2a", 0.125, 0.5468, 0.5238], ["H", "2a", 0.1327, 0.1538, 0.7583], ["H", "2a", 0.2035, 0.2379, 0.5274], ["H", "2a", 0.2666, 0.2149, 0.8869], ["H", "2a", 0.3188, 0.4553, 0.2601], ["H", "2a", 0.343, 0.777, 0.811], ["H", "2a", 0.362, 0.0961, 0.5854], ["H", "2a", 0.4592, 0.5996, 0.8689], ["H", "2a", 0.4775, 0.3196, 0.7453], ["H", "2a", 0.4847, 0.6987, 0.564], ["O", "2a", 0.4603, 0.3011, 0.4695], ["N", "2a", 0.3223, 0.5485, 0.6826]]}}, "measured": ["Measured at 300 K: a = 7.017 Å, b = 6.989 Å, c = 9.648 Å and β = 93.26° (Wartchow et al., Zeitschrift für Kristallographie - New Crystal Structures 214, 285, 1999; COD 8101499). The relaxed volume is 8.9% smaller. In the measured cell, the relaxed fractional coordinates put every atom but H within 0.16 Å of its measured place, and every H within 0.33 Å. A measured place of H is often rough, above all where it was found with X-rays, which hardly see H and put it too near the atom that it is bonded to. One C atom's nearest C in the measured crystal lies at 1.17 Å, and in the relaxed one those two lie 1.21 Å apart. Either the calculation or the measurement may be at fault, since published coordinates are often much less sure than the cell."], "notes_on_the_results": {"notes": ["DFT reaches this structure both by itself and after a learned potential has taken the relaxation's first steps. No distortion of lower symmetry was looked for, except any that an order of spins or orbitals brings, so the crystal may be unstable against one.", "Its volume ends 9% smaller and its cell's a ends 7% shorter than in the measured structure from which it began. The calculation leaves out thermal and zero-point expansion.", "The strongest bonds, judged by their lengths, form separate C₁₀H₁₅ON groups, and the shortest contact between those is H–N at 1.75 Å. Between atoms other than H it is O–N at 2.72 Å.", "No moments survive from a start with parallel spins.", "The band gap is indirect, from the zone-boundary point k = (0.5, 0, 0) to a point near k = (0.18, 0, −0.08). The least direct gap lies at a point near k = (0.25, 0, −0.08). Here k is in the reciprocal axes of the conventional cell."]}, "run_times": {"relaxation_and_ground_state": ["The learned potential PET-MAD, first guess at the structure, which DFT may not use (54 atoms): 40 s on 4 vCPUs (AMD EPYC).", "r²SCAN+rVV10 single point, 2 runs (54 atoms, 24 k-points, spin-polarised): 12 to 17 s each on 16 vCPUs (AMD EPYC).", "r²SCAN+rVV10 relaxation, 5 runs (54 atoms): from 9 s (18 k-points, 2 steps) to 30 s (24 k-points, 12 steps) on 16 vCPUs (AMD EPYC), summing to 96 s.", "r²SCAN+rVV10 single point with band energies, 3 runs (54 atoms, 24 k-points): from 14 s (bands at 11 k-points) to 27 s (bands at 78 k-points) on 16 vCPUs (AMD EPYC), summing to 57 s.", "Together these used 51 vCPU-minutes."]}}